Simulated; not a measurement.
{"formula": "Ca2Mn2C2N", "space_group": "C2/m", "property": "relaxed structure and formation energy", "method": {"name": "r²SCAN", "program": "dft", "known_error": "On magnetic metals in our tests, it missed measured formation enthalpies by 0.08 eV per atom and volumes by 2% on average. Its competing phases and elements may have used any of our builds. Put on one zero, their energies agreed within 0.13 meV per atom in nine of ten, but about one magnetic run in fifty ended in another state."}, "notes": ["A learned potential took the relaxation's first steps, and DFT finished it. No distortion of lower symmetry was looked for, except any that an order of spins or orbitals brings, so the crystal may be unstable against one.", "The hull is built from a list of measured and predicted phases of these elements, in the same method. Most of those were relaxed by a learned potential and then loosely by DFT, which in a few left the potential's cell as it was.", "In our tests the cohesive energies of 22 transition metals missed by 0.4 eV per atom on average, and a compound carries its elements' errors in proportion.", "The states at the Fermi level are averaged over about 0.1 eV.", "Our list of phases has no other structure of this formula, so none was compared.", "r²SCAN can give a metal moments that are too large, or that the real one lacks, and can choose the wrong order."], "structure": {"cell": {"a": 10.222, "b": 3.439, "c": 5.63, "beta": 106.9}, "sites": [["Ca", "4i", 0.4009, 0, 0.696], ["Mn", "4i", 0.1573, 0, 0.9047], ["C", "4i", 0.3091, 0, 0.2175], ["N", "2a", 0, 0, 0]], "relaxed_in": "r²SCAN", "before_relaxation": {"source": "a calculated one, made by putting other elements into a structure from the Materials Project or the Crystallography Open Database and relaxing it with the learned potential PET-OMat", "space_group": "C2/m", "cell": {"a": 10.083, "b": 3.426, "c": 5.588, "beta": 105.41}, "sites": [["Ca", "4i", 0.3994, 0, 0.687], ["Mn", "4i", 0.1575, 0, 0.9086], ["C", "4i", 0.3065, 0, 0.2127], ["N", "2a", 0, 0, 0]]}}, "values": {"formation_energy_eV_per_atom": -0.404, "energy_above_hull_meV_per_atom": 68, "cohesive_energy_eV_per_atom": 4.78, "band_gap_eV": 0.0, "states_at_fermi_level_per_eV_per_atom": 0.14, "unenhanced_sommerfeld_coefficient_mJ_per_K2_per_mol_of_atoms": 0.33, "density_g_per_cm3": 4.0, "volume_Å3_per_atom": 13.53, "magnetic_order": "antiferromagnetic", "kind_of_order_is_decided_in_this_method": true, "net_moment_μB_per_formula_unit": 0.0, "dimensions_of_bonding": 3, "is_polar": false, "nearest_neighbours_Å": {"Mn–N": 1.84, "Mn–C": 1.92, "Ca–N": 2.43}, "neighbours": {"Ca": "2 N at 2.43 Å and 4 C (1 at 2.58, 1 at 2.86 and 2 at 2.90 Å) [1 more C at 3.33 Å]", "Mn": "1 N at 1.84 Å, 3 C (2 at 1.92 and 1 at 1.98 Å) and 2 Mn at 2.55 Å [MnNC₃, with angles of 98, 105, 112 and 127°]", "C": "3 Mn (2 at 1.92 and 1 at 1.98 Å) and 4 Ca (1 at 2.58, 1 at 2.86 and 2 at 2.90 Å)", "N": "2 Mn at 1.84 Å (180° apart) and 4 Ca at 2.43 Å"}, "shortest_distances_of_other_pairs_Å": {"Ca–Mn": 3.02, "Ca–Ca": 3.4}, "lowest_mixture_of_other_formulas": [{"formula": "Ca2C3", "space_group": "C2/m", "share_of_atoms": 0.357, "formation_energy_eV_per_atom": -0.28, "structure_is_from": "our own calculations"}, {"formula": "Ca3MnN3", "space_group": "Cmcm", "share_of_atoms": 0.333, "formation_energy_eV_per_atom": -1.044, "structure_is_from": "the Materials Project"}, {"formula": "Mn4C", "space_group": "Pm-3m", "share_of_atoms": 0.238, "formation_energy_eV_per_atom": -0.076, "structure_is_from": "our own calculations"}, {"formula": "Mn2C", "space_group": "Pnnm", "share_of_atoms": 0.071, "formation_energy_eV_per_atom": -0.077, "structure_is_by_analogy": true}], "energy_above_that_mixture_meV_per_atom": 68}, "notes_on_the_results": {"notes": ["Through its 4 C and 2 N, Ca shares edges with 6 Ca and 5 Mn, and corners with 6 Ca (Ca–N/C–Ca 139 to 180°) and 6 Mn. Through its 3 C and 1 N, Mn shares edges with 5 Ca and 2 Mn, and corners with 6 Ca and 3 Mn (Mn–C/N–Mn 127 to 180°).", "The formation energy is relative to fcc Ca, antiferromagnetic δ-Mn (lower in r²SCAN than its usual form), graphite and N₂ molecules.", "Its electrons could fill whole bands, but these overlap the next by at least 1.11 eV."]}, "run_times": {"relaxation_and_ground_state": ["The learned potential PET-OMat, first guess at the structure, which DFT may not use (7 atoms): 7 s on 4 vCPUs (Intel Xeon).", "r²SCAN single point, 33 runs: from 9 s (7 atoms, 432 k-points, spin-polarised, light settings) to 55 s (14 atoms, 288 k-points, spin-polarised, light settings) on 4 vCPUs, summing to 14 min.", "r²SCAN single point (14 atoms, 280 k-points, spin-polarised, light settings): 15 s on 16 vCPUs (AMD EPYC).", "r²SCAN single point (14 atoms, 448 k-points, spin-polarised): 3 s on one H100 GPU.", "r²SCAN relaxation (7 atoms, 432 k-points, spin-polarised, 6 steps): 15 s on 16 vCPUs (AMD EPYC).", "r²SCAN relaxation (14 atoms, 210 k-points, spin-polarised, 7 steps): 40 s on 4 vCPUs (AMD EPYC 9R45).", "r²SCAN relaxation (7 atoms, 392 k-points, spin-polarised, 7 steps): 4 s on one H100 GPU.", "r²SCAN single point with band energies (14 atoms, 448 k-points, bands at 335 k-points, spin-polarised): 27 s on 16 vCPUs (AMD EPYC).", "Together these used 75 vCPU-minutes and 7 s of an H100."]}}